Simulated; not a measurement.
{"formula": "YMg14Al", "space_group": "Amm2", "property": "plasma frequency and Fermi velocity", "method": {"name": "r²SCAN", "program": "The DFT code and BoltzTraP2 26.3.1", "known_error": "In our tests on 28 metals, its plasma frequencies missed the measured ones by 13% in the median and were mostly too high, most of all in the magnets Fe and FeSn, at 1.7 and 2.6 times the measured."}, "notes": ["BoltzTraP2 interpolated the bands from 1745 irreducible k-points. The sums over the Fermi surface are at 300 K, without spin–orbit coupling. The plasma frequency is Drude's, unscreened. All electrons are taken to have one mean free path λ, which isn't calculated. Correlations that make electrons heavier are left out."], "caution": "The crystal's structure or ground state is in some doubt; see the notes after the results.", "values": {"plasma_frequency_eV": 4.18, "rms_fermi_velocity_1e5_m_per_s": 6.16, "resistivity_times_mean_free_path_1e-16_ohm_m2": 19.0, "lowest_plasma_frequency_eV": 3.23, "highest_plasma_frequency_eV": 4.58, "resistivity_times_mean_free_path_along_best_axis_1e-16_ohm_m2": 16.1, "resistivity_times_mean_free_path_along_worst_axis_1e-16_ohm_m2": 28.3}, "structure": {"cell": {"a": 10.246, "b": 6.298, "c": 11.316}, "sites": [["Y", "2a", 0, 0, 0], ["Mg", "2b", 0.5, 0, 0.0074], ["Mg", "2b", 0.5, 0, 0.5054], ["Mg", "4c", 0.2354, 0, 0.3488], ["Mg", "4c", 0.2573, 0, 0.8418], ["Mg", "4d", 0, 0.2439, 0.7498], ["Mg", "4e", 0.5, 0.2452, 0.2577], ["Mg", "8f", 0.2521, 0.2498, 0.5943], ["Al", "2a", 0, 0, 0.5158]], "relaxed_in": "r²SCAN", "starting_structure": "a calculated one from the Alexandria database"}, "ground_state": {"method": "r²SCAN", "program": "dft", "energy_above_hull_meV_per_atom": 51, "magnetic_order": "none"}, "notes_on_the_results": {"notes": ["The plasma frequency is 4.58 eV along c, 4.57 along b and 3.23 along a, with a root mean square of 4.18. On their own k-mesh, these sums have 0.40 states per eV and atom at the Fermi level.", "The resistivity times λ is 16.1 × 10⁻¹⁶ Ω m² along b, 16.5 along c and 28.3 along a, with a harmonic mean of 19.0.", "The remaining notes are on the crystal's structure and ground state.", "Learned potentials relaxed some other structures of this formula and put them higher, and DFT didn't calculate them, so one may still be lower."]}, "run_times": {"this_property": ["r²SCAN single point with band energies, 9 runs (16 atoms, 120 k-points): from 13 s (bands at 52 k-points) to 2.1 min (bands at 1,745 k-points) on 16 vCPUs (AMD EPYC), summing to 7.2 min.", "BoltzTraP2, band interpolation and Boltzmann transport, 5 runs (16 atoms, 9 bands): from 5 s (52 irreducible k-points) to 19 s (1,745 irreducible k-points) on 4 vCPUs (Intel Xeon), summing to 43 s.", "Together these used 2.0 vCPU-hours."]}}